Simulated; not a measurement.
{"title": "A matched pair for the selective deposition of Co: CoCp(CO)₂, with SiMe₃(NMe₂) as the inhibitor, on Cu(111) and on SiOCH", "precursor": "CoCp(CO)₂ [dicarbonyl(cyclopentadienyl)cobalt]", "inhibitor": "SiMe₃(NMe₂) [(dimethylamino)trimethylsilane]", "co-reactant": "H₂ [hydrogen]", "series": ["Selective deposition: each precursor, after SiMe₃(NMe₂) [(dimethylamino)trimethylsilane], on two surfaces. The first is bare Cu(111), and the second is methylated amorphous SiO₂ (a model of SiOCH), with 2.8 Si–CH₃ and 1.4 OH per nm²", "Selective deposition: CoCp(CO)₂ [dicarbonyl(cyclopentadienyl)cobalt], after each inhibitor, on two surfaces. The first is bare Cu(111), and the second is methylated amorphous SiO₂ (a model of SiOCH), with 2.8 Si–CH₃ and 1.4 OH per nm²"], "method": "Plane-wave PAW DFT, on periodic slabs. Learned potentials quenched any glass and proposed the poses and paths, and r²SCAN+rVV10 refined the lowest, so it gives the structures, bond lengths and charges. The other functionals' energies are single points on those structures, with hybrids only where the slab has a gap. A lower pose or path may exist, and only a few sorts of first reaction were searched. On a layer those were up to three sorts at what is left of the surface, and one attack on the inhibitor.", "known_errors": "Such calculations failed our test of whether they predict a measured selectivity. A kinetic rule, which we fixed beforehand, turned their energies into a call of growth on one surface, on the other, or with no selectivity. It was right for 22 of 50 published cases (44%), where always saying “no selectivity” is right for 25. Of the 25 selective cases it got 6 and had 3 backwards, and it called 9 of the other 25 selective. Where all the functionals agreed it was right for 19 of 38. On 24 further cases it got 11, as does that same guess. This tests the slabs, the energies and that rule together, and says nothing of any one energy's accuracy. The simpler comparisons of rates that are given here weren't tested themselves, and neither they nor the methods' agreement should be read as a forecast of whether or where a film grows. Each surface is one small, ideal patch, which is taken to stay as it is. A rate is that of the most reactive site that was found, however scarce, so a face with few such sites can seem as reactive as one with many. Steps, grain boundaries, dirt, later reactions, the precursor's decomposition in the gas and the growth of nuclei are left out, so a ratio of first steps' rates isn't a film's selectivity. This method's transition states missed our check against measurements: r²SCAN+rVV10 put 18 of 19, mostly of small molecules on silicon and metals, lower against the gas than experiments do, and was off by 0.38 eV on average (76% of their mean size, or 3.7 decades in a rate at 250 °C), and rev-vdW-DF2 by 0.30 eV (59%). A second check judged r²SCAN+rVV10's mean errors by pass marks that we fixed beforehand. Its measurements are mostly of small molecules, and its desorptions mostly of weakly bound ones, near 200 K. The 55 free-energy barriers to desorption from metals were 22% off, mostly too high, which passes, but is no better than guessing one value for all (rev-vdW-DF2 was 30% off, mostly too low, and misses). Without Au and Ag r²SCAN+rVV10's error is 32%, which would miss. The 31 on bare oxides and graphite were 18% off, which passes (rev-vdW-DF2 was 29% off, and misses). The 20 prefactors of desorption were 1.5 decades off, mostly too high, which only just passes, but is no better than guessing one value for all. The 16 free-energy barriers to a first reaction on metals were 26% off, mostly too low, which misses (rev-vdW-DF2 was 26% off, mostly too low, and misses). The 14 free-energy barriers to a layer's decomposition on metals were 51% off, mostly too high, which misses, and is no better than guessing one value for all (rev-vdW-DF2 was 50% off, and misses). The worst was four times too high, in a perfect layer that left its fragments no free site, and 3 more layers gave no value. The 10 chances that a precursor reacts at a collision were 4.2 decades off, too high in 8, which misses, and is no better than guessing one value for all (rev-vdW-DF2 was 4.0 decades off, too high in 8, and misses). About half of those references are our estimates from the dose that saturates a face, whereas the calculation is for its best site. The 12 chances that H₂ or CH₄ reacts at a collision with a metal were 1.6 decades off, too high in 12, which passes (rev-vdW-DF2 was 1.0 decades off, too high in 10, and passes). The 43 full layers' densities were 27% off, which misses. On metals the outcome was right for 42 of 43 molecules that react on heating, and 18 of 27 that leave whole, which misses. Another 5 of its slowest cases hadn't ended. No rate was checked for a precursor of Mo, Ru or Hf, on a native oxide, or for any precursor on a layer. The SiOCH slab may not be in its lowest form. ", "definitions": "Energies are electronic ones, in eV, with no zero-point term. A binding energy, a top and a reaction energy count from the surface and the molecule apart, and are negative where they lie lower. A reaction's top is its highest saddle, or what stands in for one, and its products may lie higher still. Its barrier is that top above the whole molecule's bound state, as it's given. No barrier was searched between that state and the gas or a path's start, so the desorption barrier is taken as the binding's size. A reaction's values are those of the site where its path was followed, and its product may lie lower at another. A table of the fastest reaction's rates takes each method's own fastest at each temperature. But on a layer each reaction's way in from the gas was followed too, and gives the top where it's the harder step. A layer's loss counts from the intact layer, with any co-reactant apart. It's that of one of the better-held molecules, so a weaker one may go sooner, and the last ones later. A method that has no value for it is given r²SCAN+rVV10's in the fates. Those and the uptakes are a freshly dosed layer's, before any co-reactant. A star marks what is bound to the surface, and ·H a molecule or ligand that has taken up a hydrogen.", "rates": {"about": "Rates are by transition-state theory, from each named method's energies on r²SCAN+rVV10's structures, with a value for each temperature. The spread is the range of the methods' logarithms. rev-vdW-DF2 and optB88-vdW are close kin, so their agreement shows little. Gases are ideal, with their translation, rigid rotation, symmetry number and spin. Calculated vibrations are r²SCAN+rVV10's harmonic ones, of the whole molecule and of the surface's light atoms that it engages. A small imaginary one counts as real, and any under 50 cm⁻¹ is raised to that. Estimated vibrations come from a rule of ours, which turns a gas's rigid motions into soft vibrations and is fitted to calculated ones, so their prefactors are only typical ones. On 919 calculated states, most of them outside that fit, it misses the free energy's thermal part by 12% on average (about 13-fold in a rate at 280 °C), and by far more with bulky ligands, so it's shifted to match a like calculated state where there is one. For a bulky precursor that is bonded or reacting on an insulator's layer, that shift instead comes from fits of ours to how tightly its structure is held, made on about 4,000 calculated states. With each face left out in turn, they miss those states' thermal part by 5% on average (about threefold in a rate at 250 °C). They're less sure in the most crowded states, and at a top that is no saddle. Every site is taken to cover 0.2 nm², to match the calculated one, to ignore its neighbours and to trap each molecule that strikes it while it's empty. Desorption follows from that by detailed balance. “At once” marks a constant over kT/h, about 10¹³ s⁻¹, where this theory fails and no spread is given. A reaction's rate is how fast an unreacted site is converted for good, if that were its only reaction. A product can fall back until its by-product leaves, or until a further step uses it up, which is assumed to take a second. Only the time that a site spends unreacted is counted, so a rate can exceed that step's. A layer's group that leaves as a molecule counts as lost only once it's in the gas. An H atom that splits off an arriving molecule on a metal is assumed not to return. The rate includes the wait for a molecule, so it can't exceed the collisions, and methods that all reach that limit may still differ on the barrier. Tunnelling, other conformers and a weakly bound molecule's free gliding are left out, so the spread isn't the whole error. These are single steps on an ideal face, and not rates of growth.", "celsius": [150, 250, 350], "pressures_Pa": {"precursor": 10, "inhibitor": 100, "co-reactant": 100}}, "surfaces": {"Cu(111)": {"is": "bare Cu(111)", "work_function_eV": {"r²SCAN+rVV10": 4.93}}, "SiOCH": {"is": "methylated amorphous SiO₂ (a model of SiOCH), with 2.8 Si–CH₃ and 1.4 OH per nm²", "note": "This is one patch of 1.5 nm² of one glass, whose sites differ from each other and from other patches'. It has strained small rings, and hollows about 5 Å deep. Its methyls are all on top, where a real low-k film also has them inside, and often pores.", "slab's_band_edges_from_the_vacuum_eV": {"r²SCAN+rVV10": {"highest_filled": -7.73, "lowest_empty": -1.43}, "HSE06-D3(BJ)": {"highest_filled": -8.57, "lowest_empty": -1.24}}}}, "precursor_on_the_clean_surfaces": {"SiOCH": {"cell": "1.45 nm², 109 atoms before the gas, 1×1 k-points and 540 eV", "whole_molecule": {"held_by": "no bond or hydrogen bond, going by distances", "shortest_distances_Å": {"its C to the face's H": 2.5}, "bader_charge_of_the_bound_molecule_e": 0.03, "binding_energy_eV": {"r²SCAN+rVV10": -0.75, "rev-vdW-DF2": -0.63, "optB88-vdW": -0.94, "HSE06-D3(BJ)": -0.82, "ωB97M-V": -0.81, "spread": "0.31 eV (41%)"}, "vibrations": "calculated", "desorption": {"log10_prefactor_per_second_at_250_C": 17.6, "log10_rate_constant_per_second": {"r²SCAN+rVV10": [10.1, 11.5, 12.5], "rev-vdW-DF2": [11.4, 12.6, "at once"], "optB88-vdW": [7.8, 9.7, 10.9], "HSE06-D3(BJ)": [9.2, 10.8, 11.9], "ωB97M-V": [9.3, 10.9, 11.9], "spread": [3.6, 2.9, null]}}}, "fastest_reaction_by_r²SCAN+rVV10_at_250_C": {"equation": "O–H* + CoCp(CO)₂ → O–Co(CO)₂* + CpH", "sort": "exchange of its C₅H₅ with the face's O–H", "lengths_at_its_top_Å": {"O–H, parting": 1.38, "H–C, forming": 1.28, "Co–O, forming": 1.88}, "barrier_eV": {"r²SCAN+rVV10": 1.86, "rev-vdW-DF2": 1.75, "optB88-vdW": 1.74, "HSE06-D3(BJ)": 1.87, "ωB97M-V": 2.0, "spread": "0.26 eV (14%)"}, "top_eV": {"r²SCAN+rVV10": 1.12, "rev-vdW-DF2": 1.12, "optB88-vdW": 0.8, "HSE06-D3(BJ)": 1.05, "ωB97M-V": 1.19, "spread": "0.39 eV (35%)"}, "reaction_energy_with_the_by_product_in_the_gas_eV": {"r²SCAN+rVV10": 1.64, "rev-vdW-DF2": 1.52, "optB88-vdW": 1.27, "HSE06-D3(BJ)": 1.38, "ωB97M-V": 1.47, "spread": "0.37 eV (23%)"}, "desorption_barrier_of_the_by_product_eV": {"r²SCAN+rVV10": 0.84, "rev-vdW-DF2": 0.72, "optB88-vdW": 0.83, "HSE06-D3(BJ)": 0.71, "ωB97M-V": 0.82, "spread": "0.13 eV (15%)"}, "vibrations": "calculated", "log10_prefactor_per_second_at_250_C": 12.6}, "other_reactions": [{"equation": "CoCp(CO)₂ → Co(C₅H₅)(CO)* + CO", "r²SCAN+rVV10": {"top_eV": 1.21, "reaction_energy_with_the_by_product_in_the_gas_eV": 1.65}}]}}, "inhibitor_on_the_clean_surfaces": {"Cu(111)": {"cell": "0.88 nm², 64 atoms before the gas, 4×4 k-points and 510 eV", "whole_molecule": {"held_by": "no bond or hydrogen bond, going by distances", "shortest_distances_Å": {"its N to the face's Cu": 2.36}, "its_most_stretched_bond": "Si–N, by 4%", "bader_charge_of_the_bound_molecule_e": 0.0, "binding_energy_eV": {"r²SCAN+rVV10": -0.93, "rev-vdW-DF2": -0.66, "optB88-vdW": -0.81, "spread": "0.27 eV (29%)"}, "vibrations": "calculated", "desorption": {"log10_prefactor_per_second_at_250_C": 18.0, "log10_rate_constant_per_second": {"r²SCAN+rVV10": [7.8, 9.7, 11.0], "rev-vdW-DF2": [11.0, 12.4, "at once"], "optB88-vdW": [9.2, 10.9, 12.0], "spread": [3.2, 2.7, null]}}}, "fastest_reaction_by_r²SCAN+rVV10_at_250_C": {"equation": "SiMe₃(NMe₂) → C₅H₁₄NSi* + H*, by C–H scission", "doubts": ["Some of these results are doubtful; see the notes after them."], "sort": "scission of one of its C–H bonds", "lengths_at_its_top_Å": {"C–H, parting": 2.1}, "bader_charge_of_the_gas's_atoms_at_its_end_e": -0.26, "barrier_eV": {"r²SCAN+rVV10": 0.96, "rev-vdW-DF2": 0.87, "optB88-vdW": 0.94, "spread": "0.09 eV (9%)"}, "top_eV": {"r²SCAN+rVV10": 0.03, "rev-vdW-DF2": 0.21, "optB88-vdW": 0.13, "spread": "0.18 eV"}, "reaction_energy_eV": {"r²SCAN+rVV10": -0.37, "rev-vdW-DF2": -0.09, "optB88-vdW": -0.17, "spread": "0.28 eV (76%)"}, "vibrations": "calculated", "log10_prefactor_per_second_at_250_C": 13.2, "notes_on_the_results": {"doubts": ["By r²SCAN+rVV10 at 250 °C its H could return within a second, so its rate holds only if that H is carried off."]}}, "log10_rate_of_the_fastest_reaction_per_site_per_second": {"r²SCAN+rVV10": [0.8, 0.7, 0.7], "rev-vdW-DF2": [-1.3, -1.0, -0.8], "optB88-vdW": [-0.3, -0.2, -0.1], "spread": [2.1, 1.7, 1.5]}, "other_reactions": [{"equation": "SiMe₃(NMe₂) → SiMe₃* + NMe₂*", "r²SCAN+rVV10": {"top_eV": 0.87, "reaction_energy_eV": -0.45}}]}, "SiOCH": {"cell": "1.45 nm², 109 atoms before the gas, 1×1 k-points and 540 eV", "whole_molecule": {"held_by": "1 hydrogen bond between its N and the face's H", "shortest_distances_Å": {"its N to the face's H": 1.68}, "bader_charge_of_the_bound_molecule_e": 0.08, "binding_energy_eV": {"r²SCAN+rVV10": -0.84, "rev-vdW-DF2": -0.79, "optB88-vdW": -0.98, "HSE06-D3(BJ)": -0.88, "ωB97M-V": -0.82, "spread": "0.19 eV (23%)"}, "vibrations": "calculated", "desorption": {"log10_prefactor_per_second_at_250_C": 18.2, "log10_rate_constant_per_second": {"r²SCAN+rVV10": [9.3, 11.0, 12.2], "rev-vdW-DF2": [9.9, 11.5, 12.6], "optB88-vdW": [7.6, 9.7, 11.0], "HSE06-D3(BJ)": [8.8, 10.6, 11.8], "ωB97M-V": [9.5, 11.2, 12.3], "spread": [2.3, 1.8, 1.6]}}}, "fastest_reaction_by_r²SCAN+rVV10_at_250_C": {"equation": "O–H* + SiMe₃(NMe₂) → O–SiMe₃* + HNMe₂", "sort": "exchange of its NMe₂ with the face's O–H", "lengths_at_its_top_Å": {"O–H, parting": 1.65, "H–N, forming": 1.05, "Si–O, forming": 2.31}, "barrier_eV": {"r²SCAN+rVV10": 0.56, "rev-vdW-DF2": 0.52, "optB88-vdW": 0.49, "HSE06-D3(BJ)": 0.58, "ωB97M-V": 0.5, "spread": "0.09 eV (16%)"}, "top_eV": {"r²SCAN+rVV10": -0.28, "rev-vdW-DF2": -0.27, "optB88-vdW": -0.49, "HSE06-D3(BJ)": -0.3, "ωB97M-V": -0.32, "spread": "0.22 eV (79%)"}, "reaction_energy_with_the_by_product_in_the_gas_eV": {"r²SCAN+rVV10": -1.0, "rev-vdW-DF2": -0.93, "optB88-vdW": -1.06, "HSE06-D3(BJ)": -1.07, "ωB97M-V": -1.02, "spread": "0.14 eV (14%)"}, "desorption_barrier_of_the_by_product_eV": {"r²SCAN+rVV10": 0.41, "rev-vdW-DF2": 0.4, "optB88-vdW": 0.57, "HSE06-D3(BJ)": 0.46, "ωB97M-V": 0.45, "spread": "0.17 eV (41%)"}, "vibrations": "calculated", "log10_prefactor_per_second_at_250_C": 11.9}, "log10_rate_of_the_fastest_reaction_per_site_per_second": {"r²SCAN+rVV10": [0.6, 0.3, 0.0], "rev-vdW-DF2": [0.5, 0.2, 0.0], "optB88-vdW": [3.0, 2.2, 1.7], "HSE06-D3(BJ)": [0.8, 0.4, 0.2], "ωB97M-V": [1.1, 0.6, 0.4], "spread": [2.5, 2.0, 1.7]}}}, "inhibitor_layers": {"Cu(111)": {"form": "a layer of SiC₅H₁₄N from SiMe₃(NMe₂), held by C–Cu bonds (SiMe₃(NMe₂) → SiC₅H₁₄N* + ½ H₂)", "height_Å": 6.2, "bonds_to_the_face": {"C–Cu": {"for_each_molecule": 1.5, "mean_Å": 2.17}, "N–Cu": {"for_each_molecule": 0.2, "mean_Å": 2.19}}, "share_of_the_face_hidden_from_above": 0.98, "widest_opening_from_above_Å": 0.5, "widest_opening_with_one_missing_Å": 5.2, "energy_of_adding_the_first_eV": {"r²SCAN+rVV10": -0.1, "rev-vdW-DF2": 0.21, "optB88-vdW": 0.15, "spread": "0.31 eV (310%)"}, "notes_on_the_results": {"doubts": ["By r²SCAN+rVV10 this form wouldn't be taken up in 100 s at 100 Pa and then stay for a second, between 100 and 300 °C, so the layer may not form.", "At 200 °C, with the inhibitor at 100 Pa and what it gives off at 0.1 Pa, this layer's free energy is about 2.2 eV a cell above that of the clean face, by r²SCAN+rVV10 and a lone molecule's thermal terms. So it would fill only with more of the inhibitor, or less of that gas."]}}, "SiOCH": {"form": "a layer of SiC₃H₉ from SiMe₃(NMe₂), held by Si–O bonds, in place of some of the face's H (SiMe₃(NMe₂) + H* → SiC₃H₉* + C₂H₇N)", "doubts": ["Some of these results are doubtful; see the notes after them."], "molecules_in_the_cell": 1, "molecules_per_nm2": 0.7, "height_Å": 3.1, "bonds_to_the_face": {"Si–O": {"for_each_molecule": 1.0, "mean_Å": 1.65}}, "share_of_the_face_hidden_from_above": 0.2, "widest_opening_from_above_Å": 10.4, "face's_protons_left_in_the_cell": {"O–H": 1}, "energy_of_adding_the_first_eV": {"r²SCAN+rVV10": -1.0, "rev-vdW-DF2": -0.94, "optB88-vdW": -1.09, "HSE06-D3(BJ)": -1.1, "ωB97M-V": -1.03, "spread": "0.16 eV (16%)"}, "loss_by_H₂": {"equation": "C₃H₉Si* + H₂ → C₃H₁₀Si + H*", "top_eV": {"r²SCAN+rVV10": 2.55, "rev-vdW-DF2": 2.48, "optB88-vdW": 2.53, "HSE06-D3(BJ)": 2.57, "ωB97M-V": 2.67, "spread": "0.19 eV (7%)"}, "reaction_energy_with_the_by_product_in_the_gas_eV": {"r²SCAN+rVV10": 1.37, "rev-vdW-DF2": 1.31, "optB88-vdW": 1.5, "HSE06-D3(BJ)": 1.38, "ωB97M-V": 1.38, "spread": "0.19 eV (14%)"}, "vibrations": "calculated", "log10_rate_per_molecule_per_second": {"r²SCAN+rVV10": [-27.3, -21.4, -17.4], "rev-vdW-DF2": [-26.5, -20.7, -16.8], "optB88-vdW": [-27.1, -21.2, -17.2], "HSE06-D3(BJ)": [-27.5, -21.5, -17.5], "ωB97M-V": [-28.8, -22.6, -18.4], "spread": [2.3, 1.9, 1.6]}}, "notes_on_the_results": {"doubts": ["The layer that we call full hides 20% of the face, not counting the face's own groups, and has an opening 10.4 Å wide. One more molecule can be added, and only our criterion on its energy stops the layer there."]}}}, "precursor_on_a_full_layer": {"Cu(111)": "It wasn't calculated, since this layer isn't shown to stay at any of these temperatures, by any of the methods."}, "precursor_on_a_layer_with_one_molecule_missing": {"Cu(111)": "It wasn't calculated, since this layer isn't shown to stay at any of these temperatures, by any of the methods.", "SiOCH": "The cell holds one molecule, so this is the clean surface."}, "run_times": {"about": "Measured hours of all the calculations that this pair draws on, most of which other records share. A card is a GPU.", "programs": ["dft", "dft", "PET-MAD-S 1.6.0", "dft-python", "simple-dftd3 1.7"], "r²SCAN+rVV10": {"core_hours": 1867.79}, "rev-vdW-DF2": {"core_hours": 80.54}, "optB88-vdW": {"core_hours": 93.89}, "HSE06-D3(BJ)": {"core_hours": 49.2, "card_hours": 0.09}, "ωB97M-V": {"core_hours": 371.95, "card_hours": 0.17}, "searches, and other runs": {"core_hours": 423.3, "card_hours": 0.18}}}